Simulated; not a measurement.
{"formula": "Ta3SeBr7", "space_group": "P3m1", "property": "spin–orbit splittings at the band edges", "method": {"name": "r²SCAN with spin–orbit coupling", "program": "dft", "known_error": "In our tests on 11 semiconductors with no atom heavier than tellurium, r²SCAN's split-off energies were typically 5% under the measured ones (in Carrier and Wei, arXiv:cond-mat/0403409), while its gaps are usually too narrow, and its spin splittings have had only one test against measurement (Sakano et al., arXiv:1205.3005)."}, "notes": ["The bands, and so the gap, were made self-consistent with spin–orbit coupling, with no atom moved.", "Coordinates of k are in the reciprocal axes of the conventional cell."], "caution": "The crystal's structure or ground state is in some doubt; see the notes after the results.", "structure": {"cell": {"a": 7.101, "c": 6.464}, "sites": [["Ta", "3d", 0.1345, 0.8655, 0], ["Se", "1a", 0, 0, 0.2935], ["Br", "1b", "1/3", "2/3", 0.7823], ["Br", "3d", 0.5013, 0.4987, 0.2195], ["Br", "3d", 0.8307, 0.1693, 0.7383]], "relaxed_in": "r²SCAN+rVV10", "starting_structure": "a calculated one, made by putting other elements into a structure from the Materials Project or the Crystallography Open Database and relaxing it with the learned potential PET-OMat"}, "values": {"r²SCAN_gap_without_the_coupling_eV": 0.95, "r²SCAN_gap_with_the_coupling_eV": 0.95, "valence_top_at": "near k = (0.42, 0, 0.08)", "conduction_bottom_at": "near k = (0.42, 0, 0)", "valence_spin_splitting_meV": 19, "valence_spin_splitting_coefficient_α_eV_Å": 0.09, "conduction_spin_splitting_meV": 19, "conduction_spin_splitting_coefficient_α_eV_Å": 0.12}, "ground_state": {"method": "r²SCAN+rVV10", "program": "dft", "energy_above_hull_meV_per_atom": 0, "magnetic_order": "none"}, "notes_on_the_results": {"notes": ["Without the coupling, neither edge is a threefold level that lies clear of the other bands, so no split-off energy is given.", "Spins at the valence edge: the band's two branches lie 19 meV apart. The edge lies 0.117 Å⁻¹ from M, where time reversal makes them meet, and 3.2 meV higher than the band there. Near M they part by 2αk, with a linear coefficient α of 0.09 eV Å roughly along [2 1 −2], under 0.05 along [0 1 0], and next to nothing at right angles to both. The spins mix Rashba's pattern with Dresselhaus's. Their component along any one axis makes up at most 87% of their squared length, with each direction of k weighted by its splitting squared. The points that are equivalent to it, or nearly, have other axes, and over them all the share is 49%. Rashba's pattern makes up 33% of the spins' squared length, with the same weights.", "Spins at the conduction edge: the band's two branches lie 19 meV apart. The edge lies 0.085 Å⁻¹ from M, where time reversal makes them meet, and 3.7 meV lower than the band there. Near M they part by 2αk, with a linear coefficient α of 0.12 eV Å roughly along [2 1 0] and next to nothing across it. The spins keep mostly to one axis, along [0 1 0]. Their component along it makes up 97% of their squared length, with each direction of k weighted by its splitting squared. The points that are equivalent to it, or nearly, have other axes, and over them all the share is 50%. Rashba's pattern makes up 67% of the spins' squared length, with the same weights.", "The remaining notes are on the crystal's structure and ground state.", "At its size, the gap in r²SCAN+rVV10 is typically 20 to 40% too narrow, by our tests, and can be under half the real one."]}, "run_times": {"this_property": ["r²SCAN single point, 2 runs (11 atoms): 11 s (48 k-points) and 13 s (162 k-points) on 4 vCPUs (AMD EPYC).", "r²SCAN single point with band energies (11 atoms, 5×5×5 k-mesh, bands at 75 k-points): 9 s on 16 vCPUs (AMD EPYC).", "r²SCAN single point with band energies (11 atoms, 5×5×5 k-mesh, bands at 18 k-points): 27 s on 4 vCPUs (AMD EPYC).", "r²SCAN+SOC single point with band energies (11 atoms, 80 k-points, with a search for the band edges over many further k-points): 22 s on 16 vCPUs (AMD EPYC).", "Together these used 12 vCPU-minutes."]}}